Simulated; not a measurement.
{"property": "hyperfine couplings of a paramagnetic defect, as ESR and ENDOR would see them", "host": "α-Al₂O₃", "formula": "Al2O3", "defect": "La on a site of Al next to Y on a site of Al", "symbol": "La_Al–Y_Al", "charge": 2, "spin_S": "1", "method": "Every coupling is calculated by DFT, and not measured, in the plane-wave PAW program VASP 6.6.1 (a patched build), with the tensors as in Szász, Hornos, Marsman and Gali (Phys. Rev. B 88, 075202). Each is under its method's name: the screened hybrid HSE06; DD-PBE0, an unscreened hybrid with a share of 1/ε∞ = 0.322 of exact exchange (with ε∞ from r²SCAN in our DFT code); the meta-GGA r²SCAN; or the GGA PBEsol. With less exact exchange a trapped carrier tends to spread further. The cell has 190 sites, on r²SCAN's lattice from our DFT code, with the Γ point alone, a cutoff of 400 eV and the PAW files Al_GW, La_GW, O and Y_sv. The starting structure and the spin came from an earlier search over sites, shapes and spins, in r²SCAN and HSE06 in our DFT code. HSE06 relaxed it at that spin, aiming at forces under 0.05 eV/Å. Each method was then made self-consistent at that one structure and spin, from HSE06's orbitals. The contact term includes VASP's perturbative term for the core's polarisation at O, which VASP finds with a GGA's potential in every method. It leaves out the frozen core's polarisation at Al, La and Y. No quadrupole coupling is given for La, as the field gradient there depends too much on the PAW file or on spin–orbit coupling. No zero-field splitting is given, since this method can't give one for spins on heavier atoms or on separate anions. The calculation is scalar-relativistic, with no spin–orbit coupling, and so has no g shift and no orbital term. It has no vibrations either. Nuclear spins, moments and abundances are from EasySpin's table, after Stone (IAEA INDC(NDS)-0658 and 0650).", "lab_check": "For nuclei other than transition-metal guests' own, the method passed its check against 73 measured couplings of 45 centres: HSE06's median error in a coupling's size was 7%, with 65 within 30%. DD-PBE0's was 7%, r²SCAN's 10% and PBEsol's 19%. HSE06's median error in 16 measured quadrupole couplings' sizes was 8%, and 58 of 71 centres had the point group of their source's model. Signs weren't checked, and many of the measured values were read from abstracts or from others' tables. Another 8 measured centres have no finished calculation.", "known_error": "In tests in HSE06 on a few centres, the largest coupling of the atom with the most spin changed by up to 7% in a cell twice as large (5 centres, in SiC, AlN, Si₃N₄ and HfO₂), by up to 3% with a higher cutoff and finer grids (9 centres), and by under 1% when relaxed further (10). In the first two of those tests, weaker couplings changed by up to 11% and 6%. All of those were at the Γ point. For five more centres in smaller cells of InGaZnO₄, In₂O₃ and ZnO, three of them at a mean-value point, the higher cutoff and finer grids changed none by over 4%. In narrower gaps the spin reaches further, and the errors are larger: for Se⁺ in Si, in PBEsol, 512 sites on a mesh changed the nearest Si's coupling by about 20%, and a weaker one by over a factor of two. Each PAW file was tested on a few small radicals or free ions, against all-electron X2C in PySCF in the same functional, with the coupling's operator by our own code. Each isotope below has VASP's error in a for the worst test with s-like spin, and for the worst with pure p or d spin, whose a comes from polarisation alone, where there was such a test. Those errors are percentages of the all-electron HSE06 value, and a positive one lies on the side away from zero. With p or d spin, much of r²SCAN's and PBEsol's difference from HSE06 in a is this error in the core's treatment, so b and the atoms' spins compare the functionals more fairly. The field gradients weren't tested in that way. Quadrupole couplings of B, Zn, Ga, Ge and In may be somewhat off. Searching 61 defects again, with three times the random moves, found a lower state at 7 of their 183 stable charges (4%).", "definitions": "Couplings are for H = S·A·I, with the state's whole spin S, and include the sign of the isotope's magnetic moment. The isotropic part a is the contact term. The axial part b is half of the dipolar principal value of largest size, so an axial tensor has a + 2b along its axis and a − b across it. At g = 2, 28.0 MHz splits a line by 1 mT. Vzz is the electric field gradient's principal value of largest size, and η is |Vxx − Vyy|/|Vzz|. In the methods other than HSE06, b and Vzz are from the principal values whose axes lie nearest to HSE06's. An atom's spin is the net spin, in electrons, of all the space that is nearer to it than to any other atom, so a vacancy's is shared among its neighbours. The parts by angular momentum are those within its PAW sphere, which misses much of a diffuse orbital and can take in some of a neighbour's. Places are in Å from the defect's middle. They and the axes are in the Cartesian frame of the primitive cell below. A small v is a vacancy.", "notes": ["The quadrupole coupling of Al may be somewhat too small, through its PAW file."], "structure_in_HSE06": {"in_words": "One La lies 0.54 Å from a 6-fold site of Al, with 10 O at 2.14 to 2.97 Å. One Y lies 0.57 Å from a 6-fold site of Al, with 9 O at 2.03 to 2.83 Å. Those two atoms are 3.49 Å apart.", "atoms_as_element_x_y_z_spin": ["La 0.02 -1.35 -1.10 0.05", "Y -0.02 1.35 1.10 -0.01", "O 0.89 3.14 1.39 0.00", "O -2.06 1.24 1.44 0.00", "O 1.04 -0.42 1.25 0.01", "O -1.14 -3.13 -0.77 0.01", "O -1.03 0.57 -0.76 0.40", "O 2.21 -1.67 -0.75 0.32", "O 0.70 -0.06 -3.03 0.00", "O 1.47 1.23 -0.82 0.00", "O 0.78 -2.71 -3.01 0.01", "O -1.55 -1.44 -3.00 0.01", "O -0.78 2.68 -0.90 0.51", "O 3.95 -2.84 -0.94 0.58"]}, "spin_on_all_atoms_by_element": {"HSE06": {"Al": -0.03, "La": 0.05, "O": 1.99, "Y": -0.01}, "DD-PBE0": {"Al": -0.03, "La": 0.04, "O": 2.0, "Y": -0.01}, "r²SCAN": {"Al": -0.03, "La": 0.05, "O": 1.98, "Y": -0.01}, "PBEsol": {"Al": -0.01, "La": 0.06, "O": 1.95, "Y": 0.0}}, "isotopes": {"¹³⁹La": {"I": "7/2", "γ/2π_MHz/T": 6.061, "Q_barn": 0.2, "natural_abundance_percent": 99.91, "tests_on_radicals": {"with pure d spin": "none", "with s-like spin": {"all_electron_a_in_HSE06_MHz": 2920, "VASP's_error_percent": {"HSE06": -8, "r²SCAN": -11, "PBEsol": -17}}, "VASP's_error_in_b_in_HSE06_percent": -2}}, "⁸⁹Y": {"I": "1/2", "γ/2π_MHz/T": -2.095, "natural_abundance_percent": 100.0, "tests_on_radicals": {"with pure d spin": "none", "with s-like spin": {"all_electron_a_in_HSE06_MHz": -782, "VASP's_error_percent": {"HSE06": 3, "r²SCAN": 4, "PBEsol": 3}}, "VASP's_error_in_b_in_HSE06_percent": 8}}, "¹⁷O": {"I": "5/2", "γ/2π_MHz/T": -5.774, "Q_barn": -0.0256, "natural_abundance_percent": 0.038, "tests_on_radicals": {"with s-like spin": {"all_electron_a_in_HSE06_MHz": -275, "VASP's_error_percent": {"HSE06": 3, "r²SCAN": 15, "PBEsol": 6}}, "with pure p spin": {"all_electron_a_in_HSE06_MHz": -58.8, "VASP's_error_percent": {"HSE06": 5, "r²SCAN": 69, "PBEsol": 19}}, "VASP's_error_in_b_in_HSE06_percent": 2}}, "²⁷Al": {"I": "5/2", "γ/2π_MHz/T": 11.103, "Q_barn": 0.1466, "natural_abundance_percent": 100.0, "tests_on_radicals": {"with s-like spin": {"all_electron_a_in_HSE06_MHz": 640, "VASP's_error_percent": {"HSE06": -1, "r²SCAN": -5, "PBEsol": 0}}, "with pure p spin": {"all_electron_a_in_HSE06_MHz": -118, "VASP's_error_percent": {"HSE06": 4, "r²SCAN": 11, "PBEsol": -4}}, "VASP's_error_in_b_in_HSE06_percent": 0}}}, "about_the_shells": "No symmetry was imposed on the runs. The approximate point group has those of the crystal's operations that keep the nearby atoms within 0.07 Å (0.2 Å in a flexible network, if its bonds match), and the main spins and their couplings within 15%, in HSE06 or on a mesh if one was run. Spins and tensors are averaged over it, since the supercell and its k-point often have less symmetry than the defect. Where they split like nuclei by more than that, the group found is too low. A shell is the nuclei of one element that lie about as far from the defect's middle and whose principal values match within about 5% of the largest, by symmetry or by chance. Its values are their mean, and its place, neighbours and axis are those of one of them. Only the defect's own atoms, those with the most spin and the most strongly coupled are given, and none that lies nearly as close to the defect's image in the next cell. The values are for one frozen structure, whose spin can be gathered on fewer atoms than ESR finds. A real centre that hops or tunnels between like distortions shows their average, and one on another of the host's sites may differ.", "approximate_point_group": "C1", "shells": [{"nucleus": "¹³⁹La", "count": 1, "role": "the defect's own", "place_Å": "0.02 -1.35 -1.10", "from_the_nearest_atom_with_the_most_spin_Å": 4.21, "neighbours": "10 O at 2.14 to 2.97 Å", "spin_on_each_atom": {"HSE06": 0.047, "DD-PBE0": 0.043, "r²SCAN": 0.054, "PBEsol": 0.064}, "spin_in_its_sphere_in_HSE06": {"s": 0.005, "p": 0.028, "d": 0.014, "f": 0.005}, "isotropic_a_MHz": {"HSE06": 80.1, "DD-PBE0": 84.4, "r²SCAN": 78.2, "PBEsol": 24.0}, "axial_b_MHz": {"HSE06": 23.8, "DD-PBE0": 22.4, "r²SCAN": 24.6, "PBEsol": 23.7}, "principal_values_in_HSE06_MHz": [128, 68.3, 44.3], "axis_of_b_in_HSE06": "0.86 -0.51 -0.02"}, {"nucleus": "⁸⁹Y", "count": 1, "role": "the defect's own", "place_Å": "-0.02 1.35 1.10", "from_the_nearest_atom_with_the_most_spin_Å": 6.12, "neighbours": "9 O at 2.03 to 2.83 Å", "spin_on_each_atom": {"HSE06": -0.007, "DD-PBE0": -0.007, "r²SCAN": -0.005, "PBEsol": -0.003}, "spin_in_its_sphere_in_HSE06": {"s": -0.001, "p": -0.003, "d": -0.009, "f": 0.001}, "isotropic_a_MHz": {"HSE06": 3.19, "DD-PBE0": 3.79, "r²SCAN": 1.74, "PBEsol": 0.66}, "axial_b_MHz": {"HSE06": -0.18, "DD-PBE0": -0.17, "r²SCAN": -0.24, "PBEsol": -0.3}, "principal_values_in_HSE06_MHz": [3.41, 3.32, 2.82], "axis_of_b_in_HSE06": "-0.38 0.92 -0.03"}, {"nucleus": "¹⁷O", "count": 1, "role": "the one with the most spin in HSE06", "place_Å": "3.95 -2.84 -0.94", "neighbours": "3 Al at 1.87 to 2.01 Å and 1 O at 2.11 Å", "spin_on_each_atom": {"HSE06": 0.584, "DD-PBE0": 0.615, "r²SCAN": 0.515, "PBEsol": 0.441}, "spin_in_its_sphere_in_HSE06": {"s": 0.011, "p": 0.498}, "isotropic_a_MHz": {"HSE06": -28.9, "DD-PBE0": -32.1, "r²SCAN": -40.9, "PBEsol": -16.4}, "core's_part_of_a_in_HSE06_MHz": 40.3, "axial_b_MHz": {"HSE06": -47.8, "DD-PBE0": -50.2, "r²SCAN": -42.4, "PBEsol": -35.4}, "principal_values_in_HSE06_MHz": [-124, 18.9, 18.8], "axis_of_b_in_HSE06": "0.74 -0.52 -0.42", "quadrupole_coupling_eQVzz/h_MHz": {"HSE06": -9.66, "DD-PBE0": -10.4, "r²SCAN": -8.1, "PBEsol": -6.34}, "η_in_HSE06": 0.35}, {"nucleus": "¹⁷O", "count": 1, "place_Å": "-0.78 2.68 -0.90", "from_the_nearest_atom_with_the_most_spin_Å": 7.27, "neighbours": "3 Al at 1.88 to 1.97 Å, 1 O at 2.14 Å and 1 Y at 2.52 Å", "spin_on_each_atom": {"HSE06": 0.51, "DD-PBE0": 0.531, "r²SCAN": 0.46, "PBEsol": 0.406}, "spin_in_its_sphere_in_HSE06": {"s": 0.011, "p": 0.435}, "isotropic_a_MHz": {"HSE06": -30.6, "DD-PBE0": -34.0, "r²SCAN": -39.7, "PBEsol": -17.9}, "core's_part_of_a_in_HSE06_MHz": 35.2, "axial_b_MHz": {"HSE06": -41.7, "DD-PBE0": -43.4, "r²SCAN": -37.6, "PBEsol": -32.1}, "principal_values_in_HSE06_MHz": [-114, 11.1, 11.0], "axis_of_b_in_HSE06": "0.12 0.91 -0.39", "quadrupole_coupling_eQVzz/h_MHz": {"HSE06": -8.09, "DD-PBE0": -8.58, "r²SCAN": -6.87, "PBEsol": -5.53}, "η_in_HSE06": 0.35}, {"nucleus": "¹⁷O", "count": 1, "place_Å": "-1.03 0.57 -0.76", "from_the_nearest_atom_with_the_most_spin_Å": 6.04, "neighbours": "2 Al at 1.88 to 1.95 Å, 1 O at 2.14 Å, 1 La at 2.22 Å and 1 Y at 2.26 Å", "spin_on_each_atom": {"HSE06": 0.397, "DD-PBE0": 0.399, "r²SCAN": 0.379, "PBEsol": 0.348}, "spin_in_its_sphere_in_HSE06": {"s": 0.012, "p": 0.347}, "isotropic_a_MHz": {"HSE06": -37.7, "DD-PBE0": -40.9, "r²SCAN": -43.0, "PBEsol": -24.7}, "core's_part_of_a_in_HSE06_MHz": 28.1, "axial_b_MHz": {"HSE06": -33.3, "DD-PBE0": -33.6, "r²SCAN": -31.6, "PBEsol": -27.8}, "principal_values_in_HSE06_MHz": [-104, -4.83, -4.14], "axis_of_b_in_HSE06": "-0.13 0.99 0.03", "quadrupole_coupling_eQVzz/h_MHz": {"HSE06": -6.33, "DD-PBE0": -6.46, "r²SCAN": -5.69, "PBEsol": -4.71}, "η_in_HSE06": 0.59}, {"nucleus": "¹⁷O", "count": 1, "place_Å": "2.21 -1.67 -0.75", "from_the_nearest_atom_with_the_most_spin_Å": 2.11, "neighbours": "3 Al at 1.86 to 1.92 Å, 1 O at 2.11 Å and 1 La at 2.24 Å", "spin_on_each_atom": {"HSE06": 0.317, "DD-PBE0": 0.31, "r²SCAN": 0.309, "PBEsol": 0.289}, "spin_in_its_sphere_in_HSE06": {"s": 0.011, "p": 0.279}, "isotropic_a_MHz": {"HSE06": -35.2, "DD-PBE0": -38.0, "r²SCAN": -38.2, "PBEsol": -22.5}, "core's_part_of_a_in_HSE06_MHz": 22.9, "axial_b_MHz": {"HSE06": -27.3, "DD-PBE0": -26.9, "r²SCAN": -26.5, "PBEsol": -23.8}, "principal_values_in_HSE06_MHz": [-89.8, -8.07, -7.78], "axis_of_b_in_HSE06": "0.92 -0.38 -0.01", "quadrupole_coupling_eQVzz/h_MHz": {"HSE06": -4.55, "DD-PBE0": -4.49, "r²SCAN": -4.17, "PBEsol": -3.52}, "η_in_HSE06": 0.3}, {"nucleus": "²⁷Al", "count": 1, "place_Å": "2.35 -2.86 0.68", "from_the_nearest_atom_with_the_most_spin_Å": 2.28, "neighbours": "5 O at 1.78 to 2.01 Å", "spin_on_each_atom": {"HSE06": -0.006, "DD-PBE0": -0.007, "r²SCAN": -0.004, "PBEsol": -0.002}, "spin_in_its_sphere_in_HSE06": {"s": -0.002, "p": -0.004, "d": -0.001}, "isotropic_a_MHz": {"HSE06": -8.97, "DD-PBE0": -9.87, "r²SCAN": -7.16, "PBEsol": -5.38}, "axial_b_MHz": {"HSE06": -0.19, "DD-PBE0": -0.17, "r²SCAN": -0.21, "PBEsol": -0.27}, "principal_values_in_HSE06_MHz": [-9.35, -8.92, -8.63], "axis_of_b_in_HSE06": "0.55 0.67 0.51", "quadrupole_coupling_eQVzz/h_MHz": {"HSE06": 7.61, "DD-PBE0": 7.66, "r²SCAN": 7.33, "PBEsol": 7.37}, "η_in_HSE06": 0.88}, {"nucleus": "¹⁷O", "count": 1, "place_Å": "5.47 -2.67 -2.98", "from_the_nearest_atom_with_the_most_spin_Å": 2.55, "neighbours": "4 Al at 1.86 to 1.99 Å", "spin_on_each_atom": {"HSE06": 0.034, "DD-PBE0": 0.029, "r²SCAN": 0.046, "PBEsol": 0.051}, "spin_in_its_sphere_in_HSE06": {"s": 0.001, "p": 0.03}, "isotropic_a_MHz": {"HSE06": -2.5, "DD-PBE0": -2.66, "r²SCAN": -3.46, "PBEsol": -1.6}, "core's_part_of_a_in_HSE06_MHz": 2.51, "axial_b_MHz": {"HSE06": -3.15, "DD-PBE0": -2.82, "r²SCAN": -4.03, "PBEsol": -4.22}, "principal_values_in_HSE06_MHz": [-8.79, 0.71, 0.59], "axis_of_b_in_HSE06": "-0.62 -0.15 0.77", "quadrupole_coupling_eQVzz/h_MHz": {"HSE06": 2.04, "DD-PBE0": 2.11, "r²SCAN": 1.77, "PBEsol": 1.68}, "η_in_HSE06": 0.73}], "agreement_between_methods": {"about": "Each is against HSE06. The overlap is 1 − Σ|s − s′|/Σ(|s| + |s′|) over all atoms, and is 1 where their spins are the same. The counts and the mean are over the shells above that have a principal value of 5 MHz or more in HSE06, and the mean is of the changes' sizes, in the principal value whose axis lies nearest to that of HSE06's largest.", "DD-PBE0": {"overlap_of_the_atoms'_spins": 0.97, "shells_with_the_same_sign_of_a": "7 of 7", "same_strongest_shell": false, "mean_change_in_the_largest_principal_value_percent": 5}, "r²SCAN": {"overlap_of_the_atoms'_spins": 0.93, "shells_with_the_same_sign_of_a": "7 of 7", "same_strongest_shell": true, "mean_change_in_the_largest_principal_value_percent": 8}, "PBEsol": {"overlap_of_the_atoms'_spins": 0.84, "shells_with_the_same_sign_of_a": "7 of 7", "same_strongest_shell": false, "mean_change_in_the_largest_principal_value_percent": 28}}, "host_crystal": {"space_group": "R-3c", "primitive_cell_Å": ["-4.7596 0.0000 0.0000", "2.3798 -4.1219 0.0000", "-2.3798 1.3740 4.3321"], "supercell_matrix": [[-2, -3, -1], [0, 2, -1], [3, 0, -1]], "nearest_image_Å": 12.7}, "run_times": ["a rough start in PBEsol or PBEsol+U, an HSE06 relaxation, and the couplings in HSE06 and then in the three other methods, in VASP (190 atoms): 3,624 s on 16 vCPUs (Intel Xeon)."]}